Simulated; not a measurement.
{"formula": "Li2PbHgF8", "space_group": "C2/m", "property": "orbital make-up of the electronic states", "method": {"name": "r²SCAN, with Löwdin's projections of the states", "program": "our DFT code", "known_error": "In our tests on 61 crystals, our DFT code and VASP agreed within 0.05 eV on a centre and 1 point on a share nine times in ten, but another choice of orbitals often changes a share by 10 to 60% of itself, and typically moves a centre by 0.1 eV, or by 0.3 for an early metal's d and 0.7 for a metal's p."}, "notes": ["Our DFT code projects the states on free atoms' orbitals, made orthogonal by Löwdin's method, and our own script averages over energy, so counts and shares are approximate.", "A shell's centre is the mean energy of the middle 80% of its filled states, over all its element's atoms, and its marks are the means around their 10% and 90% points. Its count includes its share of the bonds, so a formally empty shell has one too.", "What a shell has below the lowest energy that is counted, as in the 2s bands of N, O and F, is left out, so its count can be short.", "Energies are from the valence-band top, and states are counted down to −12 eV, or −17 for Pb 6s and Hg 5d. A shell may have gaps between its marks, so its centre is a mean and needn't be a level. Weight in a distant band can pull a mark far out, and the centre too.", "The shares of the highest filled and the lowest empty state are means over any states that are degenerate with them. Those within 0.3 eV can differ, since a flatter band nearby can outweigh that state.", "The rest of the states lies in shells that aren't named, such as most elements' outer s, or in no orbital, as between the atoms. Most metals' empty p shells aren't projected on, so their neighbours' counts and shares take in part of that weight.", "These states are calculated without spin–orbit coupling, which would split Hg 5d and Pb 6p.", "The remaining notes are on the crystal's structure and ground state.", "The gap of a halide in r²SCAN is typically 25 to 35% too narrow, by our tests."], "values": {"filled_shells": {"Pb 6s": {"electrons_per_atom": 0.8, "centre_eV": -7.22, "lower_mark_eV": -7.3, "upper_mark_eV": -6.9}, "Pb 6p": {"electrons_per_atom": 0.7, "centre_eV": -4.01, "lower_mark_eV": -4.8, "upper_mark_eV": -2.7}, "Hg 5d": {"electrons_per_atom": 9.9, "centre_eV": -3.81, "lower_mark_eV": -5.1, "upper_mark_eV": -1.0}, "F 2p": {"electrons_per_atom": 5.6, "centre_eV": -2.53, "lower_mark_eV": -4.5, "upper_mark_eV": -1.4}}, "shares_within_0.3_eV_of_the_valence_band_top_percent": {"F 2p": 60, "Hg 5d": 32, "the rest": 8}, "shares_within_0.3_eV_of_the_conduction_band_bottom_percent": {"F 2p": 34, "Pb 6s": 33, "Hg 5d": 2, "the rest": 30}, "shares_of_the_highest_filled_state_percent": {"F 2p": 61, "Hg 5d": 31, "the rest": 8}, "shares_of_the_lowest_empty_state_percent": {"F 2p": 31, "Pb 6s": 30, "Hg 5d": 3, "the rest": 36}}, "structure": {"cell": {"a": 6.743, "b": 6.526, "c": 7.213, "beta": 93}, "sites": [["Li", "4i", 0.4834, 0, 0.2803], ["Pb", "2a", 0, 0, 0], ["Hg", "2c", 0, 0, 0.5], ["F", "4i", 0.3012, 0, 0.0147], ["F", "4i", 0.3105, 0, 0.4979], ["F", "8j", 0.0059, 0.2137, 0.2192]], "relaxed_in": "r²SCAN", "starting_structure": "a calculated one from the Alexandria database"}, "ground_state": {"method": "r²SCAN", "program": "our DFT code", "energy_above_hull_meV_per_atom": 58, "magnetic_order": "none"}, "run_times": {"this_property": ["Our DFT code, r²SCAN single point with density of states (12 atoms, 144 k-points, 1,152-point k-mesh for the density of states): 12 s on 16 vCPUs (AMD EPYC)."]}}